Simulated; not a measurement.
{"formula": "SrSO3", "space_group": "P2_1/m", "property": "electronic permittivity and Born charges", "method": {"name": "HSE06 perturbation theory, with the ions held, on the structure from r²SCAN", "program": "dft", "known_error": "In our tests of HSE06 on 19 crystals without moments, the electronic permittivity was typically 2% from the measured one, and at worst 35% too low."}, "notes": ["The indices and the reflectance, at normal incidence, hold well below the gap and above the vibrations, and the polarisability is by Clausius and Mossotti's relation. A single permittivity is a mean over directions, and the single index and the reflectance follow from the mean electronic permittivity. The principal indices are listed lowest first, and the birefringence is their spread.", "Tensors have x along a and y in the plane of a and b, and a Born tensor is that of the atom at its site's listed position, with a row for each direction of the field. An element's sites are numbered in the structure's order.", "The structure's stability wasn't tested in HSE06.", "The remaining notes are on the crystal's structure and ground state.", "The gap in r²SCAN is typically 20 to 30% too narrow, by our tests."], "structure": {"cell": {"a": 4.435, "b": 5.273, "c": 6.285, "beta": 105.89}, "sites": [["Sr", "2e", 0.1583, 0.25, 0.2776], ["S", "2e", 0.4237, 0.25, 0.8285], ["O", "2e", 0.7826, 0.25, 0.8745], ["O", "4f", 0.3164, 0.0212, 0.6758]], "relaxed_in": "r²SCAN", "starting_structure": "a calculated one from the Open Quantum Materials Database"}, "values": {"electronic_permittivity": 2.89, "refractive_index": 1.7, "principal_refractive_indices": [1.655, 1.722, 1.726], "birefringence": 0.071, "reflectance_below_the_gap": 0.067, "electronic_polarisability_Å3_per_formula_unit": 6.53, "electronic_permittivity_tensor": [[2.91, 0, 0.11], [0, 2.97, 0], [0.11, 0, 2.81]], "born_charges_e": [{"site": "Sr", "mean": 2.56, "tensor": [[2.6, 0, 0.09], [0, 2.52, 0], [0.03, 0, 2.56]]}, {"site": "S", "mean": 2.36, "tensor": [[2.36, 0, 0.65], [0, 2.84, 0], [0.66, 0, 1.89]]}, {"site": "O1", "mean": -1.64, "tensor": [[-2.56, 0, -0.17], [0, -1.23, 0], [-0.62, 0, -1.14]]}, {"site": "O2", "mean": -1.64, "tensor": [[-1.2, -0.29, -0.28], [-0.06, -2.06, -0.82], [-0.04, -0.38, -1.66]]}]}, "ground_state": {"method": "r²SCAN", "program": "dft", "energy_above_hull_meV_per_atom": 71, "magnetic_order": "none"}, "run_times": {"this_property": ["HSE06 single point (10 atoms, 24 k-points): 10 s on 16 vCPUs (Intel Xeon).", "HSE06 DFPT permittivity and Born charges with their ground state (10 atoms, 24 k-points, further k-points of its own for the field's response): 54 s on 16 vCPUs (Intel Xeon).", "Together these used 17 vCPU-minutes."]}}